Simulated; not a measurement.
{"formula": "FeHC5O4", "space_group": "C2/m", "property": "magnetic ordering temperature, exchange couplings and magnons", "method": {"name": "r²SCAN linear response, with a classical Monte Carlo", "program": "The DFT code and UppASD 6.0.2"}, "notes": ["These values belong to the calculated collinear order, which may well not be the real one, and another order would have others.", "The spins are turned slightly, with all the electrons free to relax, and the energy is mapped on E = −Σ J e·e over pairs of unit vectors, so a positive J favours parallel spins.", "The Curie–Weiss temperature is much rougher than an ordering temperature, and can have the wrong sign where couplings compete.", "A coupling's neighbours are the number of such pairs that an atom of its first site has, on average.", "The remaining notes are on the crystal's structure and ground state.", "Without a U, r²SCAN can turn an insulating oxide or halide with moments into a metal.", "r²SCAN can give a metal moments that are too large, or that the real one lacks, and can choose the wrong order."], "caution": "Some of these results are doubtful; see the notes after them.", "structure": {"cell": {"a": 6.183, "b": 17.401, "c": 4.611, "beta": 116.25}, "sites": [["Fe", "4g", 0, 0.2092, 0], ["H", "4i", 0.1908, 0, 0.4371], ["C", "4i", 0.3288, 0, 0.6844], ["C", "8j", 0.0893, 0.4297, 0.1618], ["C", "8j", 0.2122, 0.3603, 0.3504], ["O", "8j", 0.201, 0.135, 0.347], ["O", "8j", 0.2384, 0.3004, 0.2065]], "relaxed_in": "r²SCAN", "starting_structure": "a measured one from the Crystallography Open Database"}, "values": {"curie_temperature_K": 46, "mean_field_temperature_K": 67, "curie_weiss_temperature_K": 67, "model_keeps_the_order": true, "magnon_bandwidth_meV": 16, "mean_spins_with_what_they_induce_μB": {"Fe": 4.0}, "chief_couplings": [{"pair": "Fe–Fe", "distance_Å": 3.4, "neighbours": 1, "J_meV": 5.08}, {"pair": "Fe–Fe", "distance_Å": 3.4, "neighbours": 1, "J_meV": 2.77}, {"pair": "Fe–Fe", "distance_Å": 4.5, "neighbours": 1, "J_meV": 4.6}, {"pair": "Fe–Fe", "distance_Å": 4.5, "neighbours": 1, "J_meV": -1.5}, {"pair": "Fe–Fe", "distance_Å": 4.61, "neighbours": 2, "J_meV": 1.59}, {"pair": "Fe–Fe", "distance_Å": 5.85, "neighbours": 2, "J_meV": 0.25}, {"pair": "Fe–Fe", "distance_Å": 7.28, "neighbours": 1, "J_meV": 0.58}, {"pair": "Fe–Fe", "distance_Å": 8.53, "neighbours": 2, "J_meV": 0.99}, {"pair": "Fe–Fe", "distance_Å": 11.22, "neighbours": 1, "J_meV": -1.28}, {"pair": "Fe–Fe", "distance_Å": 11.22, "neighbours": 1, "J_meV": 0.12}]}, "ground_state": {"method": "r²SCAN", "program": "dft", "energy_above_hull_meV_per_atom": 166, "magnetic_order": "ferromagnetic", "kind_of_order_is_decided_in_this_method": false}, "notes_on_the_results": {"notes": ["In this calculation it is an insulator, with a gap of 0.10 eV. That is judged on a k-mesh, between whose points so narrow a gap may close.", "All of one atom's couplings add up to: Fe +17.3 meV. The model fades them out between 7 and 14 Å, and each sum is of the faded ones, though the chief couplings are given whole. Pairs that the crystal's symmetry relates have different couplings in this order, which no Heisenberg model on a rigid lattice would give. One cause may be that the order strains the cell, so that the pairs' lengths differ from those listed by up to 0.04 Å. The couplings are therefore averaged for all but the magnons, and then add up to: Fe +17.3 meV.", "In the model this order is stable against every small turn, so no spiral, canting or other order lies lower. But the DFT code, with all the couplings that its k-mesh gives and none faded out, warned that the order is unstable. So it is doubtful that the order holds, though the model keeps it.", "The magnons are from linear spin-wave theory without anisotropy, and the stiffness D of ħω = Dq² is 22 meV Å², the geometric mean of three principal values that run from 6.8 to 50. That is an exchange stiffness A of 0.31 pJ/m. But the long waves depend too much on distant couplings for that to be given as a value.", "The response is on a k-mesh of 84 points, with a smearing of 0.05 eV. The DFT code warned that this smearing is too wide for a gap on that mesh, so the couplings may be far from those at 0 K.", "The remaining notes are on the crystal's structure and ground state.", "A distortion to a lower symmetry strains the crystal by up to 0.2% and shifts atoms by up to 0.05 Å, which is averaged out in the structure that is given."]}, "run_times": {"this_property": ["r²SCAN single point (44 atoms, 36 k-points, spin-polarised, light settings): 24 s on 16 vCPUs (AMD EPYC).", "r²SCAN single point with exchange couplings (44 atoms, 84 k-points, spin-polarised): 16 min on 16 vCPUs (Intel Xeon).", "UppASD, classical Heisenberg Monte Carlo temperature scan with the model's ground state and spin waves (4 spins and 220 couplings per cell, supercells of some thousands of spins): 3.0 min on 2 vCPUs (AMD EPYC).", "Together these used 4.4 vCPU-hours."]}}